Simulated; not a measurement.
{"material": "amorphous Ta₅₁Zr₂₆Ti₂₃ oxide", "family": "optical oxide films and glasses", "design": {"base": "Ta", "second": "Ti", "second_percent": 23, "third": "Zr", "third_percent": 26, "fourth": null, "fourth_percent": 0}, "nominal_atomic_percent": {"O": 69.28, "Ta": 15.67, "Ti": 7.07, "Zr": 7.99}, "method": "One cell of this glass, which learned potentials quenched from the melt and DFT then relaxed. One cell's values scatter about the glass's. Springs kept the hot anions from pairing. So fast a quench leaves more disorder than a real glass has, and the composition may really crystallise or unmix. VASP then calculated the cells in r²SCAN+rVV10 at one k-point, without spin. A cell counts as relaxed if no force is over 0.15 eV/Å. A learned potential proposes how the ions follow a strain or a field, and directions in which it slides are pinned. That can leave one cell's modulus a fifth too high. The moduli are Voigt's averages, an upper bound. Neighbours are counted within 1.32 times the cation's usual distance to its three nearest anions, and their means are over the cations. The mean bond length averages each kind of bond's median. The formation energy is from the elements' crystals and molecules, whose runs had their own cutoff and k-meshes, with no correction. The electrons' responses are plain r²SCAN's. The spectrum is of independent electrons on a finer mesh, with the empty bands raised by HSE06's shift. Tauc's line is fitted where α is 30,000 to 200,000 per cm, and no gap is given where it ends well below the cells' lowest transitions. The index is at 633 nm, from ε∞ in a finite field, with that spectrum's dispersion.", "check_against_measurements": {"summary": "Against measurements on dense films and bulk glasses of oxides and oxynitrides, this method's mean error, and its root-mean-square error in a change, were: density 1% low and 5% (45 cases); Young's modulus 18% low and 21% (29 cases); index 1% high and 3% (34 cases); dielectric constant κ 3% low and 37% (76 cases); Tauc gap 13% low and 23% (31 cases, and 1 with no value). Over amorphous materials of all sorts, they were 1% high and 2% for 50 bond lengths, and 1% high and 13% for 53 coordination numbers. No formation energy or thermal conductivity was compared.", "properties": {"density": {"bar": "met", "least_change_taken_as_resolved": "12%"}, "Young's modulus": {"bar": "missed, with an error in a change of 21% (23% among films), against a bar of 11% and 64% for predicting no change", "least_change_taken_as_resolved": "26%"}, "refractive index": {"bar": "missed, with an error in a change of 4.1% among films, against a bar of 3.5% and 19% for predicting no change", "least_change_taken_as_resolved": "7%"}, "dielectric constant κ": {"bar": "missed, with an error in a change of 37% (45% among films), against a bar of 15% and 90% for predicting no change", "least_change_taken_as_resolved": "57%"}, "Tauc gap": {"bar": "missed, with an error in a change of 23%, against a bar of 9% and 39% for predicting no change", "least_change_taken_as_resolved": "26%"}, "mean bond length": {"bar": "missed, with an error in a change of 2.7% among films, against a bar of 2% and 22% for predicting no change", "least_change_taken_as_resolved": "4%"}, "mean coordination number": {"bar": "missed, with an error in a change of 13% (15% among films), against a bar of 10% and 69% for predicting no change", "least_change_taken_as_resolved": "17%"}}}, "atoms_in_the_cell": {"O": 70, "Ta": 16, "Ti": 7, "Zr": 8}, "density_g_per_cm3": 6.349, "youngs_modulus_gpa": 89.365, "mean_coordination": 5.839, "mean_bond_length_angstrom": 2.003, "formation_energy_ev_per_atom": -3.213, "bulk_modulus_gpa": 42.919, "shear_modulus_gpa": 38.754, "failures": [], "structure_from_the_learned_potential": {"cubic_cell_side_angstrom": 11.07, "positions_angstrom": {"O": [[7.993, 1.71, 7.207], [2.188, 1.315, 9.035], [8.714, 10.255, 6.619], [3.338, 7.342, 11.04], [0.564, 10.286, 4.087], [6.306, 3.356, 6.614], [5.751, 10.698, 0.242], [3.224, 10.37, 0.897], [1.862, 8.462, 2.644], [5.729, 0.256, 2.942], [5.675, 7.946, 9.888], [6.482, 10.084, 4.988], [4.914, 7.596, 4.668], [3.312, 1.747, 5.398], [0.761, 1.801, 4.64], [1.761, 7.743, 5.12], [8.415, 7.348, 7.088], [5.384, 5.355, 3.092], [8.727, 4.597, 7.203], [1.74, 2.776, 7.169], [8.729, 6.493, 0.895], [10.321, 7.487, 2.887], [3.655, 9.999, 9.594], [10.026, 8.353, 5.395], [0.505, 8.143, 0.378], [8.818, 0.863, 10.359], [7.528, 4.503, 1.868], [3.658, 9.829, 4.532], [5.031, 5.598, 8.626], [3.033, 6.361, 2.891], [8.607, 9.854, 3.844], [10.32, 6.701, 9.337], [2.168, 10.876, 6.536], [1.233, 5.538, 0.841], [2.958, 4.7, 9.816], [6.048, 5.002, 11.019], [6.395, 8.666, 6.898], [3.094, 1.852, 0.29], [4.484, 2.997, 2.826], [5.944, 2.254, 0.941], [7.56, 7.314, 4.186], [7.934, 1.739, 4.402], [2.749, 5.553, 7.038], [1.783, 4.482, 4.588], [10.499, 1.31, 8.312], [9.485, 9.38, 9.258], [10.374, 3.694, 5.312], [8.062, 0.799, 1.58], [9.004, 3.543, 10.937], [3.785, 8.364, 7.004], [0.508, 2.914, 10.594], [10.352, 2.244, 2.461], [10.323, 4.845, 3.007], [10.996, 4.173, 8.232], [6.512, 2.484, 9.59], [7.874, 5.939, 9.26], [4.742, 8.546, 1.878], [4.923, 0.252, 7.079], [4.409, 2.719, 7.875], [1.411, 7.907, 8.474], [3.955, 4.704, 1.056], [0.995, 10.077, 9.592], [1.918, 3.519, 2.434], [6.034, 5.925, 6.477], [6.88, 0.149, 8.96], [2.725, 0.788, 2.96], [0.153, 6.35, 6.743], [7.691, 4.836, 4.471], [0.558, 0.532, 0.552], [4.292, 4.57, 5.197]], "Ta": [[6.228, 1.766, 7.891], [3.696, 8.206, 3.336], [2.209, 7.332, 6.936], [0.27, 8.457, 4.09], [3.443, 4.523, 3.455], [2.089, 0.119, 10.601], [11.042, 8.423, 9.689], [4.55, 9.113, 10.902], [4.947, 9.647, 6.033], [8.012, 5.096, 10.987], [1.987, 0.438, 4.599], [8.143, 8.87, 5.574], [0.279, 3.369, 3.567], [3.07, 1.334, 7.209], [6.969, 1.022, 10.885], [7.536, 0.274, 3.379]], "Ti": [[9.601, 6.057, 7.777], [4.278, 5.7, 10.392], [1.809, 7.122, 1.155], [6.228, 6.074, 4.619], [0.577, 2.565, 8.72], [5.756, 4.055, 1.663], [4.814, 4.501, 6.959]], "Zr": [[8.311, 3.361, 5.743], [6.542, 7.022, 8.199], [10.1, 1.838, 0.569], [8.819, 6.063, 2.883], [8.944, 0.058, 8.388], [0.882, 4.495, 6.453], [2.198, 3.726, 0.355], [4.288, 1.026, 1.805]]}}, "structure_relaxed_by_dft": {"cubic_cell_side_angstrom": 10.993, "positions_angstrom": {"O": [[7.854, 1.539, 7.023], [2.171, 1.213, 8.974], [8.957, 10.029, 6.548], [3.366, 7.171, 10.916], [0.491, 10.243, 4.027], [6.316, 3.373, 6.653], [5.622, 10.67, 0.182], [3.194, 10.307, 0.987], [1.802, 8.347, 2.543], [5.738, 0.198, 2.913], [5.681, 8.102, 9.77], [6.568, 10.04, 4.962], [4.888, 7.616, 4.666], [3.25, 1.731, 5.358], [0.668, 1.815, 4.479], [1.744, 7.756, 4.972], [8.412, 7.244, 7.052], [5.358, 5.318, 3.068], [8.748, 4.461, 7.292], [1.704, 2.687, 7.125], [8.888, 6.304, 0.803], [10.088, 7.756, 2.506], [3.241, 9.776, 9.652], [9.94, 7.935, 5.161], [0.712, 8.198, 0.195], [8.811, 0.779, 10.252], [7.538, 4.507, 1.897], [3.625, 9.79, 4.439], [5.038, 5.584, 8.633], [3.011, 6.276, 2.876], [8.693, 9.757, 3.825], [10.362, 6.707, 9.298], [2.04, 10.78, 6.441], [1.111, 5.472, 0.761], [2.924, 4.506, 9.735], [6.028, 4.951, 10.983], [6.419, 8.581, 6.807], [3.023, 1.791, 0.291], [4.525, 2.941, 2.852], [5.984, 2.237, 0.945], [7.467, 7.262, 4.099], [7.971, 1.73, 4.34], [2.747, 5.661, 7.034], [1.863, 4.408, 4.648], [10.303, 1.438, 7.969], [9.143, 9.2, 9.175], [10.364, 3.708, 5.383], [8.085, 0.703, 1.57], [8.926, 3.344, 10.849], [3.719, 8.39, 6.953], [0.5, 2.582, 10.557], [10.11, 2.674, 2.398], [10.473, 5.233, 3.302], [0.081, 4.187, 8.33], [6.485, 2.454, 9.496], [7.884, 5.884, 9.226], [4.673, 8.426, 1.834], [4.854, 0.19, 7.014], [4.351, 2.684, 7.773], [1.14, 8.363, 8.104], [3.896, 4.569, 1.078], [0.492, 10.393, 9.649], [1.9, 3.529, 2.444], [6.022, 5.927, 6.488], [6.823, 0.122, 8.88], [2.741, 0.848, 2.927], [0.199, 6.334, 6.758], [7.664, 4.792, 4.525], [0.583, 0.417, 0.996], [4.347, 4.576, 5.19]], "Ta": [[6.127, 1.717, 7.798], [3.624, 8.129, 3.323], [2.068, 7.42, 6.804], [0.172, 8.448, 3.837], [3.445, 4.462, 3.441], [1.963, 0.147, 10.674], [10.86, 8.533, 9.525], [4.438, 9.033, 10.856], [4.945, 9.487, 5.905], [8.018, 4.939, 10.916], [1.936, 0.486, 4.52], [8.178, 8.726, 5.532], [0.263, 3.51, 3.609], [3.012, 1.225, 7.172], [6.958, 0.994, 10.76], [7.543, 0.217, 3.41]], "Ti": [[9.573, 5.98, 7.812], [4.23, 5.517, 10.347], [1.776, 7.047, 1.047], [6.222, 5.958, 4.622], [0.537, 2.465, 8.648], [5.756, 4.01, 1.684], [4.81, 4.509, 6.965]], "Zr": [[8.325, 3.291, 5.782], [6.561, 7.025, 8.208], [10.0, 1.619, 0.738], [8.821, 6.136, 2.827], [8.894, 0.046, 8.272], [0.996, 4.498, 6.525], [2.063, 3.662, 0.365], [4.33, 1.003, 1.782]]}}, "run_times": ["melt and quench on the learned potential PET-MAD-S 1.6 (with VASP's single points, to correct its pressure), 6 runs (101 to 104 atoms): 7,155 to 9,514 s each on 4 vCPUs (AMD EPYC).", "r²SCAN+rVV10 relaxation in VASP, 6 runs (101 to 104 atoms): 836 to 4,045 s each on 16 vCPUs (AMD EPYC, Intel Xeon).", "r²SCAN response to a field in VASP, 4 runs (101 atoms): 1,517 to 2,894 s each on 16 vCPUs (AMD EPYC, Intel Xeon).", "r²SCAN+rVV10 force constants in VASP, 4 runs (101 atoms): 440 to 770 s each on 16 vCPUs (AMD EPYC).", "r²SCAN+rVV10 elastic constants in VASP, 6 runs (101 to 104 atoms): 1,084 to 1,925 s each on 16 vCPUs (AMD EPYC, Intel Xeon).", "HSE06 levels in VASP, 4 runs (101 atoms): 216 to 322 s each on 16 vCPUs (AMD EPYC, Intel Xeon).", "r²SCAN optical spectrum in VASP, 4 runs (101 atoms): 733 to 838 s each on 16 vCPUs (AMD EPYC, Intel Xeon)."]}